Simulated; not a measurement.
{"formula": "Cu2WS4", "space_group": "I-42m", "property": "point defect", "of": {"defect": "Cl on S's site"}, "method": {"name": "HSE06 supercell at one k-point, with the atoms held where r²SCAN+rVV10 left them after a search in PBEsol, and corrected for its size", "program": "VASP 6.6.1, with our DFT code for the band gap and the permittivities, and pydefect 0.10.1 for the correction"}, "notes": ["Charges from +1 to −1 were calculated, in a supercell of 56 atoms whose images lie 10.8 Å apart. There, at one mean-value k-point, away from Γ, VASP relaxed eleven defect structures with PBEsol, and then, with r²SCAN+rVV10, the best at each charge that the defect held. A relaxation stops, often at its first step in the second functional, once it is predicted to gain under 4 meV more in the first or 8 meV in the second, and that gain is counted. One that runs out of steps may have up to 50 meV left. The size correction (after Kumagai and Oba) uses a static permittivity of 5.0 to 7.5 by axis.", "Only the nearest neighbours are listed, so longer bonds may be left out.", "The remaining notes are on the crystal's structure and ground state.", "r²SCAN+rVV10 puts Cu's and Ag's filled d levels too high, so such a compound's gap is typically 0.6 to 1.1 eV too narrow, and can close."], "structure": {"cell": {"a": 5.393, "c": 10.119}, "sites": [["Cu", "4c", 0, 0.5, 0], ["W", "2a", 0, 0, 0], ["S", "8i", 0.239, 0.239, 0.1274]], "relaxed_in": "r²SCAN+rVV10", "starting_structure": "a measured one from the Crystallography Open Database"}, "values": {"host_band_gap_eV": 2.33, "stable_charges": [1, 0], "transition_levels": [{"charges": "+1/0", "above_valence_band_eV": 1.28, "below_conduction_band_eV": 1.05}]}, "ground_state": {"method": "r²SCAN+rVV10", "program": "our DFT code", "energy_above_hull_meV_per_atom": 39, "magnetic_order": "none"}, "repeats": [{"of": "the study of a defect in HSE06", "report": ["Our DFT code repeated one HSE06 run for each charge that counts, on the structure that was picked from VASP's runs, with its own PAW files. Counting from the valence-band top, it has (+1/0) at 1.28 eV (1.28 eV). VASP's values are in brackets. The gap, the step from the supercell's k-point to the true valence-band top and the permittivity weren't repeated. Our DFT code's orbitals weren't examined, so VASP's runs decide which states count.", "VASP finds no acceptor level, and the states that our DFT code repeated give none."], "run_times": {"this_calculation": ["Our DFT code, HSE06 single point, 4 runs (56 atoms, 1 k-point): from 70 s to 2.8 min (spin-polarised) on 16 vCPUs, summing to 7.5 min.", "pydefect, finite-size charge corrections, 2 runs: 2 s each on 4 vCPUs (AMD EPYC).", "Our DFT code, r²SCAN+rVV10 single point with band energies (7 atoms, 147 k-points, bands at 26 k-points): 9 s on 4 vCPUs (AMD EPYC).", "Together these used 2.0 vCPU-hours."]}}], "notes_on_the_results": {"notes": ["VASP then ran HSE06 on three of the defect's structures and on the perfect cell, with the atoms held. Those are the states that were stable in r²SCAN or might become so, and the hybrid hasn't tested any other charge. The valence-band top is the perfect cell's highest level, moved by r²SCAN's step from its k-point to the true top, and the gap of 2.3 eV is HSE06's by our DFT code. These values leave out spin–orbit coupling, which narrows the ground state's gap by 0.02 eV.", "As the Fermi level rises through the gap, the defect's charge goes from +1 to 0. (+1/0) lies 1.28 eV above the valence-band top and 1.05 eV below the conduction-band bottom. No negative state was found to be stable in the gap (though the crossing (0/−1) lies only 0.11 eV inside the conduction band).", "Counting from the valence-band top, the study from r²SCAN+rVV10's energies, in the same gap, has (+1/0) at 1.34 eV; (0/−1) at 2.30 eV.", "At a charge of +1, it has 1 W at 2.28 Å and 2 Cu at 2.52 Å, where S had 1 W at 2.23 Å and 2 Cu at 2.30 Å. At a charge of 0, with one unpaired electron and 73% of the atoms' spin on one W, it has 1 W at 2.34 Å and 1 Cu at 2.39 Å, where S had 1 W at 2.23 Å and 2 Cu at 2.30 Å (of which 1 Cu is now 2.95 Å away), and lies 0.3 Å off the site."], "on_the_method": {"known_error": "Twenty donors' levels were 0.13 eV from measured ones on average, but the eight deeper than 0.1 eV were 0.3 off and the worst 1.2."}}, "run_times": {"this_property": ["Our DFT code, r²SCAN single point, 2 runs (7 atoms): 7 s (75 k-points) and 10 s (245 k-points) on 4 vCPUs (AMD EPYC).", "Our DFT code, r²SCAN single point with band energies, 3 runs (7 atoms, 75 k-points): from 9 s (bands at 12 k-points) to 14 s (bands at 63 k-points) on 4 vCPUs (AMD EPYC), summing to 34 s.", "Our DFT code, HSE06 single point with band energies (7 atoms, 75 k-points, bands at 5 k-points): 45 s on 16 vCPUs (AMD EPYC).", "Our DFT code, r²SCAN single point with band energies (7 atoms, 147 k-points, bands at 4 k-points): 9 s on 4 vCPUs (AMD EPYC).", "Our DFT code, r²SCAN DFPT Γ-point phonons, permittivity and Born charges with their ground state (7 atoms, 5×5×5 k-mesh, further k-points of its own for the field's response): 22 s on 16 vCPUs (AMD EPYC).", "pydefect, finite-size charge corrections, 12 runs: 2 to 3 s each on 4 vCPUs (AMD EPYC), summing to 25 s.", "Its runs, timed or not, include those on the perfect crystal, and the semilocal search for the defect's structures."]}}